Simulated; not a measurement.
{"formula": "Zr8CuAg3", "space_group": "P4/mmm", "property": "relaxed structure and formation energy", "method": {"name": "r²SCAN", "program": "dft", "known_error": "On alloys and other crystals with few anions or none in our tests, it missed measured formation enthalpies by 0.05 eV per atom and volumes by 1.5% on average. Its competing phases and elements may have used any of our builds. Put on one zero, their energies agreed within 0.13 meV per atom in nine of ten, but about one magnetic run in fifty ended in another state."}, "notes": ["A learned potential took the relaxation's first steps, and DFT finished it. No distortion of lower symmetry was looked for, except any that an order of spins or orbitals brings, so the crystal may be unstable against one.", "The hull is built from a list of measured and predicted phases of these elements, in the same method. Most of those were relaxed by a learned potential and then loosely by DFT, which in a few left the potential's cell as it was.", "In our tests the cohesive energies of 22 transition metals missed by 0.4 eV per atom on average, and a compound carries its elements' errors in proportion.", "The states at the Fermi level are averaged over about 0.1 eV.", "A label such as Zr1 counts that element's sites, in the structure's order.", "The formation energy is relative to ω-Zr (lower in r²SCAN than its usual form), fcc Cu and fcc Ag.", "Our list of phases has no other structure of this formula, so none was compared."], "structure": {"cell": {"a": 3.246, "c": 23.675}, "sites": [["Zr", "2g", 0, 0, 0.1614], ["Zr", "2g", 0, 0, 0.3277], ["Zr", "2h", 0.5, 0.5, 0.0717], ["Zr", "2h", 0.5, 0.5, 0.4167], ["Cu", "1a", 0, 0, 0], ["Ag", "1b", 0, 0, 0.5], ["Ag", "2h", 0.5, 0.5, 0.2448]], "relaxed_in": "r²SCAN", "before_relaxation": {"source": "a guess, made by putting other elements into another crystal's structure, and relaxing or resizing it with learned potentials", "space_group": "P4/mmm", "cell": {"a": 3.296, "c": 23.08}, "sites": [["Zr", "2g", 0, 0, 0.1621], ["Zr", "2g", 0, 0, 0.3277], ["Zr", "2h", 0.5, 0.5, 0.0717], ["Zr", "2h", 0.5, 0.5, 0.4173], ["Cu", "1a", 0, 0, 0], ["Ag", "1b", 0, 0, 0.5], ["Ag", "2h", 0.5, 0.5, 0.2454]]}}, "values": {"formation_energy_eV_per_atom": -0.106, "energy_above_hull_meV_per_atom": 0, "cohesive_energy_eV_per_atom": 4.94, "band_gap_eV": 0.0, "states_at_fermi_level_per_eV_per_atom": 0.56, "unenhanced_sommerfeld_coefficient_mJ_per_K2_per_mol_of_atoms": 1.32, "density_g_per_cm3": 7.43, "volume_Å3_per_atom": 20.79, "magnetic_order": "none", "dimensions_of_bonding": 3, "is_polar": false, "nearest_neighbours_Å": {"Zr–Cu": 2.85, "Zr–Ag": 3.02}, "neighbours": {"Zr1, Zr2 and Zr4": "4 Ag at 3.02 to 3.03 Å and 8 Zr at 3.12 to 3.25 Å [cuboctahedron]", "Zr3": "4 Cu at 2.85 Å and 9 Zr (4 at 3.13, 4 at 3.25 and 1 at 3.39 Å)", "Cu": "8 Zr at 2.85 Å and 4 Cu at 3.25 Å", "Ag1 and Ag2": "8 Zr at 3.02 to 3.03 Å and 4 Ag at 3.25 Å [cuboctahedron]"}, "lowest_mixture_of_other_formulas": [{"formula": "Zr2Ag", "space_group": "I4/mmm", "share_of_atoms": 0.5, "formation_energy_eV_per_atom": -0.097, "structure_is_from": "the Materials Project"}, {"formula": "Zr4CuAg", "space_group": "P4/mmm", "share_of_atoms": 0.5, "formation_energy_eV_per_atom": -0.113, "structure_is_by_analogy": true}], "energy_above_that_mixture_meV_per_atom": -1}, "notes_on_the_results": {"notes": ["The relaxed crystal is itself among the listed phases, one built by analogy with a form of Zr₈Pd₃Ag.", "No lower state came from starting with parallel spins."]}, "run_times": {"relaxation_and_ground_state": ["The learned potential PET-MAD, first guess at the structure, which DFT may not use (12 atoms): 14 s on 4 vCPUs (AMD EPYC).", "r²SCAN single point, 5 runs (12 atoms): from 14 s (128 k-points, light settings) to 32 s (484 k-points) on 4 vCPUs (AMD EPYC), summing to 1.7 min.", "r²SCAN relaxation, 2 runs (12 atoms): 12 s (144 k-points, 5 steps) and 20 s (484 k-points, 4 steps) on 16 vCPUs (AMD EPYC).", "r²SCAN single point with band energies (12 atoms, 196 k-points, bands at 100 k-points): 13 s on 16 vCPUs (AMD EPYC).", "Together these used 20 vCPU-minutes."]}}